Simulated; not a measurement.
{"formula": "RbLiPbS2", "space_group": "C2/m", "property": "relaxed structure and formation energy", "method": {"name": "r²SCAN+rVV10", "program": "dft", "known_error": "On layered crystals in our tests, it missed measured formation enthalpies by 0.08 eV per atom and volumes by 1.9% on average. Its competing phases and elements may have used any of our builds. Put on one zero, their energies agreed within 0.13 meV per atom in nine of ten, but about one magnetic run in fifty ended in another state."}, "notes": ["A learned potential took the relaxation's first steps, and DFT finished it. No distortion of lower symmetry was looked for, except any that an order of spins or orbitals brings, so the crystal may be unstable against one.", "The values with spin–orbit coupling rest on a further run, with no atom moved. All the others leave it out. In our tests on four compounds of Pb, formation energies lay 0.12 eV per atom below measured enthalpies on average without the coupling, and 0.03 below with it.", "The hull is built from a list of measured and predicted phases of these elements, in the same method. Most of those were relaxed by a learned potential and then loosely by DFT, which in a few left the potential's cell as it was.", "Without spin–orbit coupling, which lowers free atoms of Tl, Pb, Bi and Po, the cohesive energy is too high.", "A label such as S1 counts that element's sites, in the structure's order.", "The formation energy is relative to bcc Rb, bcc Li, fcc Pb and orthorhombic S₈.", "Our list of phases has no other structure of this formula, so none was compared.", "The gap in r²SCAN+rVV10 is typically 20 to 30% too narrow, by our tests.", "With spin–orbit coupling a gap in r²SCAN+rVV10 is usually too narrow, so it needn't be nearer the real one than the gap without."], "values": {"formation_energy_eV_per_atom": -1.104, "energy_above_hull_meV_per_atom": 21, "cohesive_energy_eV_per_atom": 3.45, "band_gap_eV": 2.12, "gap_is_direct": false, "least_direct_gap_eV": 2.16, "density_g_per_cm3": 4.29, "volume_Å3_per_atom": 28.16, "magnetic_order": "none", "formation_energy_with_spin_orbit_eV_per_atom": -1.071, "band_gap_with_spin_orbit_eV": 1.97, "least_direct_gap_with_spin_orbit_eV": 2.0, "dimensions_of_bonding": 2, "is_polar": false, "nearest_neighbours_Å": {"Li–S": 2.43, "Pb–S": 2.62, "Rb–S": 3.26}, "neighbours": {"Rb": "5 S (1 at 3.26, 2 at 3.34 and 2 at 3.36 Å)", "Li": "4 S (2 at 2.43, 1 at 2.44 and 1 at 2.47 Å) [LiS₄ tetrahedron, angles 105 to 120°]", "Pb": "3 S (1 at 2.62 and 2 at 2.75 Å) [PbS₃ trigonal pyramid]", "S1": "1 Li at 2.44 Å, 2 Pb at 2.75 Å and 3 Rb (1 at 3.26 and 2 at 3.36 Å)", "S2": "3 Li (2 at 2.43 and 1 at 2.47 Å), 1 Pb at 2.62 Å and 2 Rb at 3.34 Å"}, "shortest_distances_of_other_pairs_Å": {"Li–Li": 2.91, "Li–Pb": 3.31, "Rb–Li": 3.44, "Rb–Pb": 3.98}, "lowest_mixture_of_other_formulas": [{"formula": "Rb2Pb2S3", "space_group": "C2/c", "share_of_atoms": 0.7, "formation_energy_eV_per_atom": -0.96, "structure_is_from": "OQMD"}, {"formula": "Li2S", "space_group": "Fm-3m", "share_of_atoms": 0.3, "formation_energy_eV_per_atom": -1.511, "structure_is_from": "the Materials Project"}], "energy_above_that_mixture_meV_per_atom": 21}, "structure": {"cell": {"a": 14.896, "b": 4.204, "c": 9.006, "beta": 86.95}, "sites": [["Rb", "4i", 0.1754, 0, 0.1913], ["Li", "4i", 0.195, 0, 0.5703], ["Pb", "4i", 0.4504, 0, 0.266], ["S", "4i", 0.1486, 0, 0.8346], ["S", "4i", 0.3602, 0, 0.5239]], "relaxed_in": "r²SCAN+rVV10", "before_relaxation": {"source": "a calculated one from the Alexandria database", "space_group": "C2/m", "cell": {"a": 15.508, "b": 4.291, "c": 9.187, "beta": 90.33}, "sites": [["Rb", "4i", 0.1757, 0, 0.184], ["Li", "4i", 0.1965, 0, 0.5647], ["Pb", "4i", 0.4413, 0, 0.2847], ["S", "4i", 0.1534, 0, 0.8238], ["S", "4i", 0.3568, 0, 0.5353]]}}, "notes_on_the_results": {"notes": ["Through its 4 S, Li shares edges with 2 Li and 2 Pb, and corners with 2 Li (Li–S–Li 120°) and 1 Pb. Through its 3 S, Pb shares edges with 2 Li, and corners with 1 Li and 2 Pb (Pb–S–Pb 100°). That count leaves out Rb.", "The strongest bonds, judged by their lengths, form layers, and the shortest contact between those is Pb–S at 3.48 Å.", "No moments survive from a start with parallel spins.", "The band gap is indirect, from a point near k = (1, 0.17, 0) to the zone-boundary point k = (1, 0, 0). At their nearest, the two edges' k-points lie 0.25 Å⁻¹ apart. The least direct gap lies at the zone-boundary point k = (1, 0, 0). Here k is in the reciprocal axes of the conventional cell."]}, "run_times": {"relaxation_and_ground_state": ["The learned potential PET-MAD, first guess at the structure, which DFT may not use (10 atoms): 13 s on 4 vCPUs (Intel Xeon).", "r²SCAN+rVV10 single point, 2 runs (10 atoms): 4 s (24 k-points) and 14 s (36 k-points, spin-polarised) on 4 vCPUs (AMD EPYC).", "r²SCAN+rVV10 single point (10 atoms, 144 k-points): 7 s on 16 vCPUs (AMD EPYC).", "r²SCAN+rVV10 relaxation (10 atoms, 36 k-points, 10 steps): 12 s on 16 vCPUs (AMD EPYC).", "r²SCAN+rVV10 single point with band energies, 2 runs (10 atoms, 40 k-points): 5 s (bands at 53 k-points) and 7 s (bands at 86 k-points) on 16 vCPUs (AMD EPYC).", "r²SCAN+rVV10+SOC single point with band energies, 2 runs (10 atoms, 24 k-points): 7 s (with a search for the band edges over many further k-points) and 8 s (bands at 12 k-points) on 16 vCPUs (AMD EPYC).", "Together these used 14 vCPU-minutes."]}}